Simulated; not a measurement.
{"formula": "Cu2BeSnS4", "space_group": "I-42m", "property": "point defect", "of": {"defect": "Sb on Sn's site"}, "method": {"name": "r²SCAN supercell at one k-point, searched from several starting structures in PBEsol, corrected for its size, and set against HSE06's band edges", "program": "VASP 6.6.1, with our DFT code for the band edges and the permittivity, and pydefect 0.10.1 for the correction"}, "notes": ["The remaining notes are on the crystal's structure and ground state.", "r²SCAN puts Cu's and Ag's filled d levels too high, so such a compound's gap is typically 0.6 to 1.1 eV too narrow, and can close."], "caution": "Some of these results are doubtful; see the notes after them.", "values": {"host_band_gap_eV": 1.16, "stable_charges": [1, 0, -1], "transition_levels": [{"charges": "+1/0", "above_valence_band_eV": 0.44, "below_conduction_band_eV": 0.71}, {"charges": "0/-1", "above_valence_band_eV": 0.87, "below_conduction_band_eV": 0.29}], "formation_energy_with_fermi_level_at_valence_band_top_eV": {"+1": 0.5, "0": 0.94, "-1": 1.81}, "formation_energy_with_fermi_level_in_mid_gap_eV": 0.94, "growth_for_these_energies": {"favours_the_defect": "most", "chemical_potentials_from_elements_at_0_K_eV": {"Sb": 0.0, "Sn": -0.47}, "in_equilibrium_with": ["the phases into which the crystal would decompose, in its place", "elemental Sb", "solid SnS from the Materials Project", "solid Sb₂S₃ from the Materials Project"]}, "unpaired_electrons": {"+1": 0, "0": 1, "-1": 0}, "capture_of_a_carrier": {"charge_before": 1, "captures": "electron", "zero_phonon_line_eV": 0.71, "relaxation_energy_eV": 0.23, "mean_phonon_energy_meV": 40, "huang_rhys_factor": 5.7, "classical_barrier_to_nonradiative_capture_eV": 0.26, "emission_peak_if_radiative_eV": 0.49, "emission_width_at_300_K_eV": 0.28}}, "structure": {"cell": {"a": 5.23, "c": 10.712}, "sites": [["Cu", "4d", 0, 0.5, 0.25], ["Be", "2a", 0, 0, 0], ["Sn", "2b", 0, 0, 0.5], ["S", "8i", 0.2243, 0.2243, 0.1255]], "relaxed_in": "r²SCAN", "starting_structure": "a calculated one, made by putting other elements into a structure from the Materials Project or the Crystallography Open Database and relaxing it with the learned potential PET-OMat"}, "ground_state": {"method": "r²SCAN", "program": "our DFT code", "energy_above_hull_meV_per_atom": 26, "magnetic_order": "none"}, "notes_on_the_results": {"notes": ["Charges from +1 to −1 were calculated, in a supercell of 48 atoms whose images lie 9.9 Å apart. There, at one mean-value k-point, away from Γ, VASP relaxed ten defect structures with PBEsol, and then, with r²SCAN, the best at each charge that the defect held. A relaxation stops, often at its first step in the second functional, once it is predicted to gain under 4 meV more in the first or 8 meV in the second, and that gain is counted. One that runs out of steps may have up to 50 meV left. The size correction (after Kumagai and Oba) uses a static permittivity of 9.6 to 10.8 by axis, from our DFT code's perturbation theory with r²SCAN. That functional gives this crystal a direct gap of only 0.34 eV, so the permittivity is a rough one, from a coarse k-mesh that avoids the points of high symmetry.", "Aligned by the mean electrostatic potential, HSE06's valence-band top lies 0.69 eV below r²SCAN's, and its conduction-band bottom 0.10 eV above r²SCAN's, whose gap is 0.36 eV with the supercell's settings. These values leave out spin–orbit coupling, which hardly changes the ground state's gap. Unless it is said below, a deep level stays put while those edges move, so its depth changes by that edge's shift.", "At a charge of +1, it has 4 S at 2.46 Å, where Sn had 4 S at 2.44 Å. At a charge of 0, with one unpaired electron and 65% of the atoms' spin on four S and one Sb, it has 4 S at 2.56 Å, where Sn had 4 S at 2.44 Å. At a charge of −1, it has 4 S at 2.60 to 2.64 Å, where Sn had 4 S at 2.44 Å, and lies 0.3 Å off the site.", "These energies put the crystal 26 meV per atom above its competing phases of other formulas, which is within the functional's error, so it is taken as level with them, which narrows the chemical potentials' range or fixes them.", "At a charge of +1 the defect can capture an electron from the conduction-band bottom, which frees 0.71 eV. The atoms then move, by 1.7 amu^½ Å in mass-weighted distance, and give 0.23 eV to phonons, so the emission peaks at 0.49 eV. Of that relaxation, 0.05 eV is the correction for the cell's size, mostly for the ions' polarisation beyond it. The motion and its forces are only those within the cell. By the forces that set off that motion, the phonons' mean energy is 40 meV, and so the Huang–Rhys factor is 5.7. That makes the band 0.22 eV wide at half its height in the cold, and 0.28 eV at 300 K. The two states' parabolas cross 0.26 eV up, which is the classical barrier to capture without light. Any error in HSE06's gap passes into these energies. Stiff modes rule the phonons' mean energy, so the Huang–Rhys factor is a lower bound. In our tests in GaN, this method's emission peaks were 0.15 to 0.9 eV too low.", "Not every starting structure settled in the search for a distortion that traps an electron at a charge of +1, so a lower state at a charge of 0 may have been missed.", "The level (+1/0) lies inside r²SCAN's own valence band, and would leave the gap if it moved with that edge to HSE06's. The depth of the level (0/−1) is nearly all the valence-band top's move to HSE06's and the size correction, so it may in truth be shallow. Only the nearest neighbours are listed, so longer bonds may be left out."], "on_the_method": {"known_error": "Twenty donors' levels were 0.15 eV from measured ones on average, but the seven deeper than 0.1 eV were 0.4 off and the worst 1.4; formation energies were 0.5 eV off for Schottky and Frenkel pairs, nearly all in halides, and a like calculation of neutral oxygen vacancies was 0.8 eV off."}}, "run_times": {"this_property": ["Our DFT code, HSE06 single point with band energies (8 atoms, 5×5×5 k-mesh, bands at 1 k-point): 39 s on 16 vCPUs (AMD EPYC).", "Our DFT code, r²SCAN single point with band energies (8 atoms, 147 k-points, bands at 4 k-points): 9 s on 4 vCPUs (AMD EPYC).", "Our DFT code, r²SCAN DFPT permittivity and Born charges with their ground state (8 atoms, 75 k-points): 4.8 min on 4 vCPUs (AMD EPYC).", "Our DFT code, r²SCAN DFPT Γ-point phonons with their ground state (8 atoms, 75 k-points): 15 min on 4 vCPUs (AMD EPYC).", "pydefect, finite-size charge corrections, 10 runs: 2 to 3 s each on 4 vCPUs (AMD EPYC), summing to 22 s.", "Its runs, timed or not, include those on the perfect crystal, and any on an element, but not those behind its hull of competing phases."]}}